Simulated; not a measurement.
{"formula": "LaCr2CmO6", "space_group": "Pmc2_1", "property": "Bader charges", "method": {"name": "r²SCAN+U (U = 1 eV on Cr), with Bader's analysis of the density", "program": "our DFT code", "known_error": "In our tests on over 100 crystals, our DFT code's and VASP's mean charges of an element differed by 0.01 e in the median, and by about 0.3 e at most, in perchlorates, where our DFT code's match a calculation with all the electrons."}, "notes": ["A Bader charge is not an oxidation state: in a salt it's usually smaller, and in an alloy it also counts how the atoms share the space.", "Our own script averages the atoms' charges, and gives any maximum of the density on a bond between two like atoms of a non-metal or metalloid to those atoms.", "The values leave out spin–orbit coupling.", "The remaining notes are on the crystal's structure and ground state.", "Nearly all the compounds of Cm from which the hull is built are copies of like elements' compounds, so a missing competing phase is likelier than usual.", "In our tests on oxides, the gap in r²SCAN with a U missed measured ones by 0.5 eV on average, and was about as often too wide as too narrow.", "r²SCAN+U can choose the wrong magnetic order, or give one to a crystal that really has none."], "values": {"mean_charges_e": {"La": 2.14, "Cr": 1.85, "Cm": 2.12, "O": -1.33}, "mean_basin_volumes_Å3": {"La": 17.1, "Cr": 7.4, "Cm": 16.2, "O": 11.4}}, "structure": {"cell": {"a": 7.744, "b": 5.456, "c": 5.515}, "sites": [["La", "2a", 0, 0.2428, 0], ["Cr", "4c", 0.253, 0.2484, 0.4661], ["Cm", "2b", 0.5, 0.2602, 0.9205], ["O", "2a", 0, 0.3203, 0.4542], ["O", "2b", 0.5, 0.1651, 0.488], ["O", "4c", 0.2133, 0.0383, 0.7541], ["O", "4c", 0.2961, 0.4631, 0.1799]], "relaxed_in": "r²SCAN+U (U = 1 eV on Cr)", "starting_structure": "a guess, made by putting other elements into another crystal's structure, with its cell estimated from like compounds, by learned potentials and a fit to DFT's volumes"}, "ground_state": {"method": "r²SCAN+U", "program": "our DFT code", "energy_above_hull_meV_per_atom": 3, "magnetic_order": "antiferromagnetic"}, "run_times": {"this_property": ["Our DFT code, r²SCAN+U single point with Bader charges (20 atoms, 200 k-points, spin-polarised): 2.4 min on 16 vCPUs (Intel Xeon)."]}}